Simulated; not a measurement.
{"formula": "WNi2Ir", "space_group": "Pmmn", "property": "orbital make-up of the electronic states", "method": {"name": "r²SCAN, with Löwdin's projections of the states", "program": "our DFT code", "known_error": "In our tests on 61 crystals, our DFT code and VASP agreed within 0.05 eV on a centre and 1 point on a share nine times in ten, but another choice of orbitals often changes a share by 10 to 60% of itself, and typically moves a centre by 0.1 eV, or by 0.3 for an early metal's d and 0.7 for a metal's p."}, "notes": ["Our DFT code projects the states on free atoms' orbitals, made orthogonal by Löwdin's method, and our own script averages over energy, so counts and shares are approximate.", "A shell's centre is the mean energy of the middle 80% of its filled states, over all its element's atoms, and its marks are the means around their 10% and 90% points. Its count includes its share of the bonds, so a formally empty shell has one too.", "Energies are from the Fermi level, and states are counted down to −12 eV, or −17 for W 5d. A shell may have gaps between its marks, so its centre is a mean and needn't be a level. Weight in a distant band can pull a mark far out, and the centre too.", "Densities of states are of both spins, and are converged to about 5%, except beside narrow peaks and in dips. Those at the Fermi level are averaged over about 0.1 eV, so beside a steep edge they take in its tail.", "The rest of the states lies in shells that aren't named, such as most elements' outer s, or in no orbital, as between the atoms. Most metals' empty p shells aren't projected on, so their neighbours' counts and shares take in part of that weight.", "These states are calculated without spin–orbit coupling, which would split Ir 5d and W 5d."], "structure": {"origin_choice": 2, "cell": {"a": 4.269, "b": 5.22, "c": 4.545}, "sites": [["W", "2a", 0.25, 0.25, 0.1621], ["Ni", "4e", 0.25, 0.501, 0.6522], ["Ir", "2b", 0.25, 0.75, 0.1662]], "relaxed_in": "r²SCAN", "starting_structure": "a calculated one, made by putting other elements into a structure from the Materials Project or the Crystallography Open Database and relaxing it with the learned potential PET-OMat"}, "values": {"filled_shells": {"W 5d": {"electrons_per_atom": 5.0, "centre_eV": -3.73, "lower_mark_eV": -6.3, "upper_mark_eV": -1.0}, "Ni 3d": {"electrons_per_atom": 8.8, "centre_eV": -2.29, "lower_mark_eV": -4.5, "upper_mark_eV": -0.8}, "Ir 5d": {"electrons_per_atom": 7.9, "centre_eV": -4.01, "lower_mark_eV": -6.1, "upper_mark_eV": -1.1}}, "states_at_the_fermi_level_per_eV_per_atom": 0.75, "mean_states_per_eV_per_atom_in_ranges_from_the_fermi_level": {"−1.5 to 0 eV": 1.08, "−0.3 to 0 eV": 0.79, "0 to 0.3 eV": 0.76, "0 to 1.5 eV": 0.66}, "shares_at_the_fermi_level_percent": {"Ni 3d": 43, "W 5d": 25, "Ir 5d": 21, "the rest": 11}, "states_at_the_fermi_level_per_eV_per_atom_of_its_element": {"W 5d": 0.74, "Ni 3d": 0.64, "Ir 5d": 0.63}}, "ground_state": {"method": "r²SCAN", "program": "our DFT code", "energy_above_hull_meV_per_atom": 66, "magnetic_order": "none"}, "notes_on_the_results": {"notes": ["Within 1.5 eV of the Fermi level the density of states, per eV and atom and averaged over about 0.1 eV, is highest (2.15) at −1.40 eV. Within 1.5 eV of the Fermi level it is lowest (0.35) at +0.95 eV.", "The remaining notes are on the crystal's structure and ground state.", "The crystal lies 66 meV per atom above another structure of this formula, one from our own calculations in space group Pmn2_1."]}, "run_times": {"this_property": ["Our DFT code, r²SCAN single point with density of states (8 atoms, 448 k-points, 2,925-point k-mesh for the density of states): 36 s on 16 vCPUs (Intel Xeon)."]}}